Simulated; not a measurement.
{"material": "amorphous Al₅₁Zr₂₈Sr₂₁ oxide", "family": "amorphous high-κ oxides", "design": {"base": "Al", "second": "Zr", "second_percent": 28, "third": "Sr", "third_percent": 21, "fourth": null, "fourth_percent": 0, "nitrogen": 0}, "nominal_atomic_percent": {"Al": 20.12, "O": 60.55, "Sr": 8.28, "Zr": 11.05}, "method": "One cell of this glass, which learned potentials quenched from the melt and DFT then relaxed. One cell's values scatter about the glass's. Springs kept the hot anions from pairing. So fast a quench leaves more disorder than a real glass has, and the composition may really crystallise or unmix. VASP then calculated the cells in r²SCAN+rVV10 at one k-point, without spin. A cell counts as relaxed if no force is over 0.15 eV/Å. A learned potential proposes how the ions follow a strain or a field, and directions in which it slides are pinned. That can leave one cell's modulus a fifth too high. The moduli are Voigt's averages, an upper bound. Neighbours are counted within 1.32 times the cation's usual distance to its three nearest anions, and their means are over the cations. The mean bond length averages each kind of bond's median. The formation energy is from the elements' crystals and molecules, whose runs had their own cutoff and k-meshes, with no correction. The electrons' responses are plain r²SCAN's. The spectrum is of independent electrons on a finer mesh, with the empty bands raised by HSE06's shift. Tauc's line is fitted where α is 30,000 to 200,000 per cm, and no gap is given where it ends well below the cells' lowest transitions. The index is at 633 nm, from ε∞ in a finite field, with that spectrum's dispersion.", "check_against_measurements": {"summary": "Against measurements on dense films and bulk glasses of oxides and oxynitrides, this method's mean error, and its root-mean-square error in a change, were: density 1% low and 5% (45 cases); Young's modulus 18% low and 21% (29 cases); index 1% high and 3% (34 cases); dielectric constant κ 3% low and 37% (76 cases); Tauc gap 13% low and 23% (31 cases, and 1 with no value). Over amorphous materials of all sorts, they were 1% high and 2% for 50 bond lengths, and 1% high and 13% for 53 coordination numbers. No formation energy or thermal conductivity was compared.", "properties": {"density": {"bar": "met", "least_change_taken_as_resolved": "12%"}, "Young's modulus": {"bar": "missed, with an error in a change of 21% (23% among films), against a bar of 11% and 64% for predicting no change", "least_change_taken_as_resolved": "26%"}, "refractive index": {"bar": "missed, with an error in a change of 4.1% among films, against a bar of 3.5% and 19% for predicting no change", "least_change_taken_as_resolved": "7%"}, "dielectric constant κ": {"bar": "missed, with an error in a change of 37% (45% among films), against a bar of 15% and 90% for predicting no change", "least_change_taken_as_resolved": "57%"}, "Tauc gap": {"bar": "missed, with an error in a change of 23%, against a bar of 9% and 39% for predicting no change", "least_change_taken_as_resolved": "26%"}, "mean bond length": {"bar": "missed, with an error in a change of 2.7% among films, against a bar of 2% and 22% for predicting no change", "least_change_taken_as_resolved": "4%"}, "mean coordination number": {"bar": "missed, with an error in a change of 13% (15% among films), against a bar of 10% and 69% for predicting no change", "least_change_taken_as_resolved": "17%"}}}, "atoms_in_the_cell": {"Al": 20, "O": 60, "Sr": 8, "Zr": 11}, "density_g_per_cm3": 3.979, "youngs_modulus_gpa": 94.18, "mean_coordination": 5.231, "mean_bond_length_angstrom": 2.099, "formation_energy_ev_per_atom": -3.382, "bulk_modulus_gpa": 78.809, "shear_modulus_gpa": 36.2, "failures": [], "structure_from_the_learned_potential": {"cubic_cell_side_angstrom": 11.03, "positions_angstrom": {"Al": [[9.573, 7.036, 2.964], [6.361, 10.933, 0.951], [9.447, 1.743, 8.26], [5.897, 9.343, 2.953], [3.137, 2.341, 7.777], [2.054, 9.356, 4.62], [6.094, 7.953, 5.499], [0.996, 0.158, 2.388], [4.832, 9.198, 9.938], [1.986, 9.115, 11.027], [0.381, 0.406, 9.763], [3.917, 0.656, 3.33], [4.935, 3.741, 10.305], [5.216, 2.247, 5.578], [7.124, 7.918, 0.31], [0.524, 3.537, 9.106], [0.79, 6.496, 4.451], [7.861, 2.773, 5.693], [6.264, 6.439, 2.943], [10.141, 9.468, 4.082]], "O": [[5.868, 6.355, 4.761], [3.374, 10.517, 4.486], [10.2, 6.871, 1.31], [10.434, 7.771, 4.486], [0.625, 3.861, 1.765], [1.646, 3.294, 7.777], [4.532, 2.17, 3.925], [10.732, 1.321, 2.282], [6.447, 6.526, 1.111], [3.737, 3.02, 6.292], [9.344, 10.495, 5.209], [10.188, 10.909, 10.959], [0.976, 2.919, 4.766], [1.836, 9.426, 6.35], [0.786, 5.152, 9.692], [5.266, 10.938, 2.418], [9.53, 9.013, 2.503], [4.689, 2.963, 0.802], [4.734, 5.401, 2.675], [7.949, 6.668, 3.36], [8.855, 3.103, 2.294], [8.307, 1.594, 6.953], [9.979, 3.459, 8.214], [8.644, 8.292, 10.529], [9.631, 4.107, 0.019], [10.664, 0.539, 8.195], [2.217, 5.273, 4.112], [8.576, 1.947, 9.749], [0.725, 8.029, 10.488], [7.468, 10.079, 7.694], [2.362, 5.951, 1.173], [8.118, 5.942, 8.609], [5.337, 10.81, 10.558], [3.491, 5.74, 6.306], [5.351, 0.624, 6.456], [4.137, 2.615, 9.157], [9.812, 7.98, 7.642], [7.043, 7.459, 6.827], [7.07, 1.553, 4.675], [6.858, 9.292, 1.427], [4.43, 5.419, 10.224], [6.524, 3.723, 9.558], [1.161, 9.699, 1.443], [10.56, 5.556, 3.553], [2.698, 0.716, 7.464], [4.396, 8.328, 5.7], [4.976, 7.879, 2.864], [0.701, 10.315, 3.951], [0.673, 2.121, 10.199], [4.12, 9.308, 8.401], [0.645, 5.856, 6.144], [1.852, 10.517, 9.991], [2.074, 7.729, 4.063], [6.17, 8.105, 9.885], [6.665, 9.383, 4.557], [2.548, 0.99, 2.282], [3.644, 8.47, 0.069], [9.153, 3.696, 5.078], [7.546, 1.13, 1.044], [6.369, 3.496, 6.249]], "Sr": [[9.119, 6.049, 6.02], [0.626, 0.723, 6.07], [5.602, 5.466, 7.619], [2.914, 3.642, 2.493], [3.199, 1.225, 10.942], [6.49, 2.857, 2.506], [6.377, 1.233, 8.778], [1.069, 7.525, 8.012]], "Zr": [[7.521, 10.881, 5.846], [2.015, 4.31, 5.949], [8.105, 8.198, 8.408], [10.466, 3.475, 3.441], [8.466, 4.237, 9.501], [4.217, 6.504, 0.822], [3.815, 6.579, 4.489], [0.44, 5.455, 0.6], [9.439, 1.929, 0.746], [3.756, 10.188, 6.73], [10.251, 8.925, 0.59]]}}, "structure_relaxed_by_dft": {"cubic_cell_side_angstrom": 11.017, "positions_angstrom": {"Al": [[9.562, 7.04, 2.964], [6.353, 10.91, 0.939], [9.438, 1.759, 8.239], [5.89, 9.331, 2.947], [3.139, 2.324, 7.76], [2.058, 9.341, 4.602], [6.088, 7.943, 5.492], [0.995, 0.158, 2.386], [4.821, 9.164, 9.921], [1.984, 9.087, 0.003], [0.376, 0.399, 9.749], [3.917, 0.654, 3.316], [4.923, 3.741, 10.29], [5.222, 2.243, 5.563], [7.119, 7.89, 0.304], [0.527, 3.536, 9.1], [0.79, 6.484, 4.443], [7.848, 2.792, 5.692], [6.262, 6.426, 2.945], [10.127, 9.467, 4.082]], "O": [[5.863, 6.344, 4.762], [3.379, 10.502, 4.476], [10.16, 6.876, 1.303], [10.432, 7.77, 4.483], [0.629, 3.859, 1.763], [1.652, 3.281, 7.776], [4.526, 2.167, 3.911], [10.723, 1.321, 2.285], [6.451, 6.498, 1.113], [3.728, 2.996, 6.27], [9.327, 10.505, 5.195], [10.165, 10.902, 10.944], [0.974, 2.9, 4.759], [1.835, 9.412, 6.332], [0.809, 5.141, 9.696], [5.264, 10.926, 2.407], [9.511, 9.013, 2.504], [4.673, 2.952, 0.795], [4.736, 5.381, 2.679], [7.939, 6.676, 3.377], [8.844, 3.081, 2.29], [8.289, 1.606, 6.945], [9.978, 3.473, 8.199], [8.628, 8.304, 10.509], [9.627, 4.118, 0.026], [10.645, 0.547, 8.184], [2.212, 5.255, 4.108], [8.574, 1.968, 9.728], [0.717, 8.002, 10.484], [7.453, 10.091, 7.696], [2.358, 5.96, 1.189], [8.12, 5.958, 8.606], [5.329, 10.776, 10.532], [3.491, 5.722, 6.303], [5.347, 0.619, 6.451], [4.141, 2.607, 9.141], [9.811, 7.988, 7.626], [7.036, 7.464, 6.822], [7.036, 1.578, 4.68], [6.84, 9.267, 1.416], [4.411, 5.416, 10.216], [6.517, 3.738, 9.562], [1.155, 9.683, 1.443], [10.554, 5.558, 3.533], [2.692, 0.699, 7.467], [4.387, 8.312, 5.695], [4.971, 7.864, 2.857], [0.703, 10.301, 3.944], [0.654, 2.116, 10.191], [4.082, 9.254, 8.396], [0.645, 5.849, 6.139], [1.838, 10.489, 9.983], [2.077, 7.711, 4.057], [6.157, 8.066, 9.866], [6.652, 9.375, 4.555], [2.55, 0.984, 2.266], [3.642, 8.456, 0.082], [9.142, 3.705, 5.067], [7.536, 1.121, 1.02], [6.355, 3.502, 6.265]], "Sr": [[9.11, 6.052, 6.017], [0.634, 0.719, 6.061], [5.594, 5.483, 7.636], [2.915, 3.621, 2.492], [3.212, 1.199, 10.916], [6.482, 2.852, 2.486], [6.379, 1.246, 8.786], [1.084, 7.534, 7.991]], "Zr": [[7.497, 10.882, 5.843], [2.009, 4.295, 5.947], [8.1, 8.207, 8.4], [10.455, 3.462, 3.431], [8.461, 4.251, 9.494], [4.213, 6.495, 0.836], [3.809, 6.555, 4.484], [0.436, 5.467, 0.608], [9.437, 1.922, 0.731], [3.759, 10.163, 6.725], [10.235, 8.913, 0.592]]}}, "run_times": ["melt and quench on the learned potential PET-MAD-S 1.6 (with VASP's single points, to correct its pressure), 6 runs (99 to 101 atoms): 2,652 to 3,058 s each on 4 vCPUs (Intel Xeon).", "r²SCAN+rVV10 relaxation in VASP, 6 runs (99 to 101 atoms): 243 to 1,036 s each on 16 vCPUs (AMD EPYC, Intel Xeon).", "r²SCAN response to a field in VASP, 4 runs (99 to 101 atoms): 1,527 to 1,927 s each on 16 vCPUs (AMD EPYC, Intel Xeon).", "r²SCAN+rVV10 force constants in VASP, 4 runs (99 to 101 atoms): 309 to 661 s each on 16 vCPUs (AMD EPYC, Intel Xeon).", "r²SCAN+rVV10 elastic constants in VASP, 6 runs (99 to 101 atoms): 502 to 1,426 s each on 16 vCPUs (AMD EPYC, Intel Xeon).", "HSE06 levels in VASP, 4 runs (99 to 101 atoms): 171 to 237 s each on 16 vCPUs (AMD EPYC, Intel Xeon).", "r²SCAN optical spectrum in VASP, 4 runs (99 to 101 atoms): 476 to 729 s each on 16 vCPUs (AMD EPYC, Intel Xeon)."]}